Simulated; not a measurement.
{"material": "amorphous Ta₀.₇Zr₀.₃O₂.₃₅ on Ge", "family": "amorphous insulators on silicon, germanium and other cubic channels", "design": {"channel": "Ge", "host": "Ta", "guest": "Zr", "share": 0.3, "nitrogen": 0}, "what": "one periodic stack of amorphous Ta₀.₇Zr₀.₃O₂.₃₅ and Ge(001), with two interfaces", "formula": "Ta26Zr11Ge88O103", "method": "A stack is periodic, with two abrupt interfaces on Ge(001), and has no native oxide, interlayer, hydrogen or fixed charge. The insulator has just enough extra anions to take the electrons of the faces' cut bonds. The insulator was melted and quenched between the faces by the learned potential PET-MAD, with every mass set to 25 u, under restraints that keep the channel whole, its back bonds free of anions, the anions apart and the film unpolarised. Then r²SCAN relaxed it for up to about eight steps at one k-point, with the channel's inner planes held, and lined up the two sides by the potentials at their atoms. The insulator's edges are medians over 6 cells of the glass alone, which PET-MAD quenched and r²SCAN relaxed. They are from PBE0 with 1/ε∞ of exact exchange, in one snapshot of PET-MAD's zero-point and 300 K vibrations. The channel's edges are HSE06's at r²SCAN's lattice, with the valence edge raised as spin–orbit coupling raises r²SCAN's. The code is our DFT code, but for the channel's lattice and spin–orbit shift and the glass's ε∞, which are VASP's.", "check_against_measurements": {"summary": "This method failed its check, against internal photoemission from one group on 12 channels and photoemission from seven groups on silicon. Between channels, a change in the insulator's conduction edge over the channel's valence edge was 0.68 eV off (root mean square), where 0.5 was allowed and predicting no change gives 0.70. A change of insulator was 0.69 eV off for electrons, against 0.64, and 0.87 for holes, against 0.92. Without silica, both were about twice as far off as predicting no change. Against internal photoemission, the conduction edges of insulators other than silica lay 0.5 eV too low on silicon, on average, and 0.5 eV too high on germanium. Barriers for holes were 0.7 eV too high on average, and Al₂O₃'s and HfO₂'s on silicon 0.9 to 2.3 eV too high. Nine of the alloy channels weren't compared, SiGe among them. The channel's gap, which the barrier for electrons subtracts, is unchecked, as are the density, the permittivity and the bonds.", "properties": {}}, "caveats": ["The potential feels no long-range field, and it sets where the ions near the interface end up, and so the interface's dipole. Melting eight pairs again in r²SCAN moved their mean barriers by up to 0.7 eV, and the standard errors leave that out.", "A stack has a gap if r²SCAN gives it over 0.3 eV at its one k-point. The others are averaged in, and the mean is unsound if they are the majority.", "By our own rule, a cell is partly crystallised if its cations' strongest Bragg peak is over half a perfect crystal's. Glassy ones have 0.15 to 0.4 of it, and some lie between.", "The hybrid's gaps of these glasses can miss those of real films by about 2 eV either way. Silica's is 9.9 eV against a measured 8.9 (Afanas'ev and Stesmans, 2000)."], "this_stack": {"electron_barrier_ev": 2.267, "hole_barrier_ev": 2.654, "r2scan_gap_at_one_k_point_ev": 0.91}, "mean_of_all_stacks": {"electron_barrier_ev": 1.791, "hole_barrier_ev": 3.133, "percent_with_a_gap": 90.0}, "partly_crystallised": false, "strongest_bragg_peak_of_the_cations": 0.303, "mean_atom_of_the_channel_faces": {"bonds_to_insulator_anions": 2.0, "bonds_to_insulator_cations": 0.0, "bonds_along_the_face": 0.0, "share_with_under_four_bonds": 0.0}, "largest_force_left_ev_angstrom": 0.073, "quench_ps": 13.8, "structure_from_learned_potential": {"lattice_angstrom": [[11.361, 0.0, 0.0], [0.0, 11.361, 0.0], [0.0, 0.0, 31.869]], "sites_fractional": [["Ge", 0.9931, 0.9905, 0.4403], ["Ge", 0.2699, 0.2581, 0.4447], ["Ge", 0.0193, 0.5218, 0.4541], ["Ge", 0.2401, 0.7279, 0.4478], ["Ge", 0.5043, 0.0171, 0.4428], ["Ge", 0.7211, 0.2196, 0.4482], ["Ge", 0.4941, 0.4838, 0.4464], ["Ge", 0.7905, 0.7795, 0.4432], ["Ge", 0.1213, 0.3773, 0.4064], ["Ge", 0.3765, 0.1262, 0.3965], ["Ge", 0.1334, 0.8708, 0.4017], ["Ge", 0.3777, 0.6215, 0.4022], ["Ge", 0.633, 0.3724, 0.4024], ["Ge", 0.869, 0.1254, 0.4013], ["Ge", 0.6269, 0.8742, 0.4034], ["Ge", 0.886, 0.6236, 0.4029], ["Ge", 0.9992, 0.2522, 0.3592], ["Ge", 0.2496, 0.9988, 0.3563], ["Ge", 0.0047, 0.7495, 0.3569], ["Ge", 0.2481, 0.4975, 0.3583], ["Ge", 0.5037, 0.2556, 0.3558], ["Ge", 0.7471, 0.999, 0.3568], ["Ge", 0.5015, 0.7494, 0.3585], ["Ge", 0.754, 0.5023, 0.3586], ["Ge", 0.125, 0.125, 0.3119], ["Ge", 0.375, 0.375, 0.3119], ["Ge", 0.125, 0.625, 0.3119], ["Ge", 0.375, 0.875, 0.3119], ["Ge", 0.625, 0.125, 0.3119], ["Ge", 0.875, 0.375, 0.3119], ["Ge", 0.625, 0.625, 0.3119], ["Ge", 0.875, 0.875, 0.3119], ["Ge", 0.0, 0.0, 0.2674], ["Ge", 0.25, 0.25, 0.2674], ["Ge", 0.0, 0.5, 0.2674], ["Ge", 0.25, 0.75, 0.2674], ["Ge", 0.5, 0.0, 0.2674], ["Ge", 0.75, 0.25, 0.2674], ["Ge", 0.5, 0.5, 0.2674], ["Ge", 0.75, 0.75, 0.2674], ["Ge", 0.125, 0.375, 0.2228], ["Ge", 0.375, 0.125, 0.2228], ["Ge", 0.125, 0.875, 0.2228], ["Ge", 0.375, 0.625, 0.2228], ["Ge", 0.625, 0.375, 0.2228], ["Ge", 0.875, 0.125, 0.2228], ["Ge", 0.625, 0.875, 0.2228], ["Ge", 0.875, 0.625, 0.2228], ["Ge", 0.0, 0.25, 0.1782], ["Ge", 0.25, 0.0, 0.1782], ["Ge", 0.0, 0.75, 0.1782], ["Ge", 0.25, 0.5, 0.1782], ["Ge", 0.5, 0.25, 0.1782], ["Ge", 0.75, 0.0, 0.1782], ["Ge", 0.5, 0.75, 0.1782], ["Ge", 0.75, 0.5, 0.1782], ["Ge", 0.125, 0.125, 0.1337], ["Ge", 0.375, 0.375, 0.1337], ["Ge", 0.125, 0.625, 0.1337], ["Ge", 0.375, 0.875, 0.1337], ["Ge", 0.625, 0.125, 0.1337], ["Ge", 0.875, 0.375, 0.1337], ["Ge", 0.625, 0.625, 0.1337], ["Ge", 0.875, 0.875, 0.1337], ["Ge", 0.9901, 0.0068, 0.0901], ["Ge", 0.2513, 0.2527, 0.0897], ["Ge", 0.9946, 0.5014, 0.0885], ["Ge", 0.2562, 0.7485, 0.09], ["Ge", 0.4978, 0.0005, 0.0875], ["Ge", 0.7481, 0.254, 0.0864], ["Ge", 0.4961, 0.5011, 0.0873], ["Ge", 0.7499, 0.7517, 0.0884], ["Ge", 0.122, 0.3733, 0.0467], ["Ge", 0.3733, 0.1318, 0.0439], ["Ge", 0.1241, 0.8793, 0.0537], ["Ge", 0.3785, 0.6307, 0.0412], ["Ge", 0.6173, 0.3775, 0.0413], ["Ge", 0.8742, 0.1302, 0.0408], ["Ge", 0.6267, 0.8759, 0.0435], ["Ge", 0.8691, 0.6251, 0.0427], ["Ge", 0.0309, 0.2295, 0.9985], ["Ge", 0.2248, 0.0162, 0.0084], ["Ge", 0.0205, 0.7458, 0.0079], ["Ge", 0.218, 0.5247, 0.0047], ["Ge", 0.5061, 0.2377, 0.9947], ["Ge", 0.7236, 0.0245, 0.9991], ["Ge", 0.532, 0.7312, 0.9967], ["Ge", 0.7309, 0.5132, 0.9972], ["O", 0.6986, 0.7083, 0.6637], ["Zr", 0.1582, 0.8121, 0.6166], ["Zr", 0.5229, 0.6573, 0.6331], ["Ta", 0.3738, 0.1549, 0.778], ["O", 0.5062, 0.4919, 0.5014], ["O", 0.2922, 0.9143, 0.9748], ["O", 0.975, 0.3127, 0.8626], ["O", 0.8651, 0.7611, 0.898], ["Ta", 0.0814, 0.2306, 0.8272], ["Ta", 0.1196, 0.1262, 0.5295], ["O", 0.92, 0.9257, 0.6969], ["O", 0.8674, 0.1641, 0.716], ["O", 0.4059, 0.9917, 0.4834], ["O", 0.2841, 0.504, 0.522], ["O", 0.3985, 0.9837, 0.8081], ["Ta", 0.3808, 0.3867, 0.7196], ["O", 0.7519, 0.4125, 0.6894], ["O", 0.9767, 0.4837, 0.5045], ["O", 0.9238, 0.9861, 0.8868], ["O", 0.796, 0.8589, 0.5615], ["O", 0.974, 0.1524, 0.7931], ["O", 0.7296, 0.6624, 0.8401], ["O", 0.5513, 0.3863, 0.7213], ["O", 0.216, 0.1187, 0.7996], ["O", 0.4529, 0.0886, 0.66], ["O", 0.5364, 0.2801, 0.5358], ["Ta", 0.5014, 0.2487, 0.8854], ["O", 0.5036, 0.8342, 0.6234], ["O", 0.8139, 0.202, 0.913], ["Ta", 0.3445, 0.8486, 0.9231], ["O", 0.6444, 0.3361, 0.878], ["O", 0.2406, 0.9529, 0.648], ["Ta", 0.0098, 0.8597, 0.9074], ["O", 0.3287, 0.64, 0.8207], ["O", 0.6179, 0.4981, 0.6313], ["O", 0.8536, 0.4866, 0.762], ["Ta", 0.2885, 0.0787, 0.68], ["O", 0.9888, 0.5167, 0.9081], ["O", 0.5169, 0.0309, 0.5798], ["O", 0.1704, 0.3546, 0.8059], ["O", 0.8186, 0.7501, 0.7446], ["O", 0.5766, 0.909, 0.6971], ["O", 0.4866, 0.7999, 0.9499], ["O", 0.642, 0.2296, 0.6139], ["O", 0.3685, 0.0047, 0.8985], ["O", 0.3968, 0.6191, 0.5889], ["Ta", 0.7124, 0.4157, 0.7503], ["Zr", 0.3974, 0.9489, 0.5443], ["O", 0.3372, 0.7733, 0.7481], ["O", 0.9629, 0.6403, 0.8152], ["O", 0.7647, 0.082, 0.8353], ["Zr", 0.9752, 0.4288, 0.5644], ["O", 0.1201, 0.6381, 0.4638], ["O", 0.6332, 0.6235, 0.9776], ["O", 0.1264, 0.6415, 0.7413], ["O", 0.5548, 0.6179, 0.8818], ["Ta", 0.883, 0.3524, 0.9121], ["O", 0.4227, 0.3519, 0.6592], ["Ta", 0.8812, 0.9834, 0.5902], ["O", 0.5395, 0.127, 0.7691], ["O", 0.1148, 0.4189, 0.6073], ["O", 0.2142, 0.4907, 0.8699], ["O", 0.2694, 0.2457, 0.5014], ["Zr", 0.8049, 0.1166, 0.7768], ["O", 0.616, 0.1108, 0.463], ["O", 0.4599, 0.4149, 0.856], ["O", 0.2157, 0.8759, 0.8261], ["Ta", 0.7021, 0.2391, 0.556], ["Ta", 0.2533, 0.3662, 0.6306], ["Ta", 0.6009, 0.7675, 0.8535], ["Ta", 0.3513, 0.7961, 0.8086], ["O", 0.8917, 0.8873, 0.4644], ["O", 0.9981, 0.3079, 0.9526], ["O", 0.7301, 0.2751, 0.7755], ["Ta", 0.2721, 0.6496, 0.7134], ["O", 0.1414, 0.6633, 0.5756], ["O", 0.3885, 0.1837, 0.8458], ["O", 0.4, 0.3263, 0.7806], ["O", 0.5401, 0.8365, 0.5287], ["O", 0.6719, 0.894, 0.8766], ["Ta", 0.2609, 0.0266, 0.8538], ["O", 0.5417, 0.8039, 0.7976], ["O", 0.1471, 0.1396, 0.8723], ["O", 0.3469, 0.3585, 0.5803], ["O", 0.7995, 0.4794, 0.872], ["O", 0.1255, 0.0907, 0.7041], ["O", 0.2918, 0.8286, 0.5732], ["Ta", 0.3961, 0.3653, 0.5236], ["Ta", 0.6788, 0.7625, 0.5395], ["Ta", 0.9707, 0.0759, 0.6858], ["O", 0.4574, 0.2735, 0.9424], ["O", 0.759, 0.2707, 0.4973], ["O", 0.938, 0.1058, 0.6293], ["Ta", 0.1564, 0.5731, 0.9129], ["O", 0.2675, 0.7013, 0.922], ["O", 0.6217, 0.4926, 0.7949], ["O", 0.5953, 0.118, 0.893], ["O", 0.9926, 0.8731, 0.6134], ["O", 0.2469, 0.4554, 0.6842], ["O", 0.0006, 0.0251, 0.5499], ["O", 0.6468, 0.6566, 0.5795], ["Zr", 0.8003, 0.5639, 0.6485], ["O", 0.1096, 0.6321, 0.9842], ["O", 0.8197, 0.3414, 0.5726], ["O", 0.9242, 0.6019, 0.6873], ["O", 0.1296, 0.1164, 0.9815], ["O", 0.9967, 0.8451, 0.9657], ["O", 0.0667, 0.7072, 0.8847], ["O", 0.7709, 0.0924, 0.5598], ["O", 0.7328, 0.9669, 0.6366], ["O", 0.7194, 0.9712, 0.7538], ["Zr", 0.536, 0.9561, 0.7561], ["O", 0.2534, 0.0614, 0.5536], ["Zr", 0.3174, 0.4589, 0.8181], ["O", 0.2355, 0.4715, 0.9534], ["Ta", 0.6296, 0.4929, 0.8539], ["O", 0.3325, 0.5181, 0.7537], ["O", 0.4305, 0.8055, 0.8671], ["O", 0.7354, 0.7016, 0.4873], ["Ta", 0.5625, 0.9822, 0.6341], ["O", 0.0875, 0.0841, 0.4717], ["O", 0.3624, 0.0228, 0.7322], ["O", 0.7639, 0.9776, 0.9496], ["O", 0.231, 0.2101, 0.6429], ["O", 0.3163, 0.2296, 0.7222], ["Ta", 0.2835, 0.6533, 0.5483], ["Ta", 0.7576, 0.0495, 0.8929], ["O", 0.3033, 0.7539, 0.4974], ["Zr", 0.9472, 0.6338, 0.7486], ["O", 0.0587, 0.2654, 0.5474], ["Ta", 0.9, 0.6259, 0.8672], ["O", 0.2055, 0.7158, 0.6649], ["O", 0.7867, 0.434, 0.9547], ["O", 0.6129, 0.1286, 0.9859], ["O", 0.1688, 0.9171, 0.8997], ["Zr", 0.6006, 0.3469, 0.6564], ["O", 0.8951, 0.552, 0.5981], ["Zr", 0.7553, 0.8509, 0.7005], ["O", 0.3912, 0.3608, 0.4551], ["O", 0.425, 0.6156, 0.6832]]}, "structure_after_r2scan": {"lattice_angstrom": [[11.361, 0.0, 0.0], [0.0, 11.361, 0.0], [0.0, 0.0, 31.869]], "sites_fractional": [["Ge", 0.992, 0.9891, 0.4383], ["Ge", 0.2733, 0.2579, 0.4425], ["Ge", 0.0224, 0.5226, 0.4522], ["Ge", 0.24, 0.7275, 0.4463], ["Ge", 0.509, 0.0178, 0.4407], ["Ge", 0.723, 0.221, 0.4465], ["Ge", 0.4938, 0.4841, 0.4437], ["Ge", 0.7922, 0.7784, 0.4418], ["Ge", 0.1232, 0.3761, 0.4062], ["Ge", 0.3782, 0.1249, 0.3957], ["Ge", 0.135, 0.8716, 0.4014], ["Ge", 0.3772, 0.6221, 0.4014], ["Ge", 0.6345, 0.3741, 0.4017], ["Ge", 0.8697, 0.1258, 0.4004], ["Ge", 0.6285, 0.8729, 0.4032], ["Ge", 0.888, 0.6237, 0.402], ["Ge", 0.0001, 0.2525, 0.3582], ["Ge", 0.2501, 0.999, 0.3553], ["Ge", 0.0063, 0.7504, 0.3562], ["Ge", 0.2482, 0.4967, 0.3576], ["Ge", 0.504, 0.2565, 0.3552], ["Ge", 0.7472, 0.9989, 0.3561], ["Ge", 0.5021, 0.7499, 0.3575], ["Ge", 0.7552, 0.5031, 0.3574], ["Ge", 0.125, 0.125, 0.3119], ["Ge", 0.375, 0.375, 0.3119], ["Ge", 0.125, 0.625, 0.3119], ["Ge", 0.375, 0.875, 0.3119], ["Ge", 0.625, 0.125, 0.3119], ["Ge", 0.875, 0.375, 0.3119], ["Ge", 0.625, 0.625, 0.3119], ["Ge", 0.875, 0.875, 0.3119], ["Ge", 0.0, 0.0, 0.2674], ["Ge", 0.25, 0.25, 0.2674], ["Ge", 0.0, 0.5, 0.2674], ["Ge", 0.25, 0.75, 0.2674], ["Ge", 0.5, 0.0, 0.2674], ["Ge", 0.75, 0.25, 0.2674], ["Ge", 0.5, 0.5, 0.2674], ["Ge", 0.75, 0.75, 0.2674], ["Ge", 0.125, 0.375, 0.2228], ["Ge", 0.375, 0.125, 0.2228], ["Ge", 0.125, 0.875, 0.2228], ["Ge", 0.375, 0.625, 0.2228], ["Ge", 0.625, 0.375, 0.2228], ["Ge", 0.875, 0.125, 0.2228], ["Ge", 0.625, 0.875, 0.2228], ["Ge", 0.875, 0.625, 0.2228], ["Ge", 0.0, 0.25, 0.1782], ["Ge", 0.25, 0.0, 0.1782], ["Ge", 0.0, 0.75, 0.1782], ["Ge", 0.25, 0.5, 0.1782], ["Ge", 0.5, 0.25, 0.1782], ["Ge", 0.75, 0.0, 0.1782], ["Ge", 0.5, 0.75, 0.1782], ["Ge", 0.75, 0.5, 0.1782], ["Ge", 0.125, 0.125, 0.1337], ["Ge", 0.375, 0.375, 0.1337], ["Ge", 0.125, 0.625, 0.1337], ["Ge", 0.375, 0.875, 0.1337], ["Ge", 0.625, 0.125, 0.1337], ["Ge", 0.875, 0.375, 0.1337], ["Ge", 0.625, 0.625, 0.1337], ["Ge", 0.875, 0.875, 0.1337], ["Ge", 0.9912, 0.005, 0.0903], ["Ge", 0.2517, 0.2514, 0.0898], ["Ge", 0.9946, 0.5005, 0.0888], ["Ge", 0.2559, 0.7483, 0.0902], ["Ge", 0.498, 0.9996, 0.0878], ["Ge", 0.7482, 0.2523, 0.0866], ["Ge", 0.4959, 0.5004, 0.0875], ["Ge", 0.7497, 0.7506, 0.0885], ["Ge", 0.1201, 0.3702, 0.0468], ["Ge", 0.3716, 0.1276, 0.0436], ["Ge", 0.1228, 0.8765, 0.0529], ["Ge", 0.3759, 0.6282, 0.0407], ["Ge", 0.6159, 0.3745, 0.0413], ["Ge", 0.8729, 0.1261, 0.0407], ["Ge", 0.6246, 0.8731, 0.0433], ["Ge", 0.8677, 0.6226, 0.0423], ["Ge", 0.0293, 0.2255, 0.9992], ["Ge", 0.2235, 0.0121, 0.0078], ["Ge", 0.0198, 0.7411, 0.008], ["Ge", 0.2165, 0.5195, 0.0051], ["Ge", 0.5061, 0.2316, 0.9951], ["Ge", 0.7233, 0.0197, 0.9992], ["Ge", 0.5303, 0.7267, 0.997], ["Ge", 0.7294, 0.5089, 0.9973], ["O", 0.7041, 0.6993, 0.6614], ["Zr", 0.1601, 0.8082, 0.6141], ["Zr", 0.5263, 0.6501, 0.6308], ["Ta", 0.3717, 0.1464, 0.7759], ["O", 0.5067, 0.4922, 0.4988], ["O", 0.2885, 0.9119, 0.9729], ["O", 0.973, 0.3023, 0.8628], ["O", 0.8642, 0.7529, 0.8969], ["Ta", 0.0794, 0.2226, 0.8267], ["Ta", 0.1204, 0.1231, 0.5269], ["O", 0.9216, 0.9147, 0.6935], ["O", 0.8676, 0.1495, 0.7152], ["O", 0.4092, 0.9904, 0.4809], ["O", 0.2859, 0.5019, 0.5191], ["O", 0.3957, 0.9735, 0.8064], ["Ta", 0.3818, 0.3793, 0.7184], ["O", 0.7513, 0.3995, 0.6884], ["O", 0.9785, 0.4807, 0.5023], ["O", 0.9224, 0.9771, 0.8873], ["O", 0.7924, 0.8563, 0.56], ["O", 0.9731, 0.144, 0.7925], ["O", 0.7264, 0.6546, 0.84], ["O", 0.5514, 0.3781, 0.7204], ["O", 0.2156, 0.1119, 0.7981], ["O", 0.4547, 0.083, 0.6579], ["O", 0.5398, 0.2823, 0.5341], ["Ta", 0.4987, 0.2415, 0.8854], ["O", 0.51, 0.8263, 0.6207], ["O", 0.8112, 0.1931, 0.9122], ["Ta", 0.3419, 0.8415, 0.9222], ["O", 0.6411, 0.3319, 0.8811], ["O", 0.2433, 0.9491, 0.6445], ["Ta", 0.0085, 0.8501, 0.9064], ["O", 0.3261, 0.6298, 0.8193], ["O", 0.6206, 0.49, 0.6302], ["O", 0.8546, 0.4734, 0.7613], ["Ta", 0.2893, 0.0745, 0.6771], ["O", 0.9878, 0.5069, 0.907], ["O", 0.5164, 0.0239, 0.5774], ["O", 0.1667, 0.3482, 0.8053], ["O", 0.8225, 0.7393, 0.7414], ["O", 0.5773, 0.9019, 0.6945], ["O", 0.4831, 0.7938, 0.95], ["O", 0.6428, 0.2238, 0.6116], ["O", 0.3679, 0.9968, 0.8966], ["O", 0.3978, 0.6112, 0.5876], ["Ta", 0.7133, 0.404, 0.7495], ["Zr", 0.3985, 0.9424, 0.541], ["O", 0.3358, 0.7637, 0.7465], ["O", 0.9603, 0.6299, 0.8138], ["O", 0.767, 0.0694, 0.8345], ["Zr", 0.9797, 0.4268, 0.5623], ["O", 0.1194, 0.6408, 0.4632], ["O", 0.6311, 0.6193, 0.9779], ["O", 0.1276, 0.6295, 0.7391], ["O", 0.5503, 0.6093, 0.8808], ["Ta", 0.8789, 0.344, 0.9119], ["O", 0.4235, 0.3467, 0.658], ["Ta", 0.8811, 0.9808, 0.5872], ["O", 0.5372, 0.1156, 0.7681], ["O", 0.1169, 0.4151, 0.6061], ["O", 0.2174, 0.4815, 0.8704], ["O", 0.273, 0.2435, 0.4991], ["Zr", 0.8044, 0.1039, 0.7757], ["O", 0.6175, 0.1134, 0.4615], ["O", 0.459, 0.4044, 0.8544], ["O", 0.2119, 0.8676, 0.8233], ["Ta", 0.7057, 0.2395, 0.554], ["Ta", 0.2568, 0.3628, 0.6282], ["Ta", 0.5968, 0.7593, 0.8524], ["Ta", 0.347, 0.7862, 0.8067], ["O", 0.8913, 0.8872, 0.4632], ["O", 0.9926, 0.3012, 0.953], ["O", 0.7298, 0.2622, 0.7742], ["Ta", 0.2723, 0.64, 0.7104], ["O", 0.1445, 0.6587, 0.5735], ["O", 0.3883, 0.1745, 0.8447], ["O", 0.3971, 0.3174, 0.7792], ["O", 0.5397, 0.8281, 0.5259], ["O", 0.6684, 0.8849, 0.8762], ["Ta", 0.2607, 0.017, 0.8519], ["O", 0.5374, 0.7946, 0.7965], ["O", 0.1471, 0.1301, 0.8708], ["O", 0.3476, 0.3561, 0.5778], ["O", 0.7984, 0.4707, 0.8712], ["O", 0.1262, 0.0822, 0.7012], ["O", 0.297, 0.8217, 0.572], ["Ta", 0.3987, 0.3643, 0.5209], ["Ta", 0.6792, 0.756, 0.5375], ["Ta", 0.971, 0.066, 0.6834], ["O", 0.454, 0.2629, 0.9425], ["O", 0.7624, 0.271, 0.4958], ["O", 0.9357, 0.1009, 0.6275], ["Ta", 0.1557, 0.5643, 0.9126], ["O", 0.2648, 0.6935, 0.9225], ["O", 0.6235, 0.4805, 0.7945], ["O", 0.595, 0.1111, 0.8919], ["O", 0.9955, 0.8718, 0.6099], ["O", 0.2509, 0.4546, 0.682], ["O", 0.9994, 0.0236, 0.5468], ["O", 0.6485, 0.6469, 0.5767], ["Zr", 0.8024, 0.5528, 0.6462], ["O", 0.1075, 0.6261, 0.985], ["O", 0.8234, 0.3399, 0.5719], ["O", 0.9248, 0.5798, 0.6865], ["O", 0.1275, 0.1129, 0.9818], ["O", 0.9976, 0.837, 0.9645], ["O", 0.0651, 0.6963, 0.8835], ["O", 0.7729, 0.0918, 0.5574], ["O", 0.7337, 0.9635, 0.6344], ["O", 0.7171, 0.9586, 0.7526], ["Zr", 0.5327, 0.9457, 0.7537], ["O", 0.2519, 0.0521, 0.5503], ["Zr", 0.3153, 0.4499, 0.8168], ["O", 0.2314, 0.4638, 0.9541], ["Ta", 0.6276, 0.4848, 0.8535], ["O", 0.3335, 0.5101, 0.7523], ["O", 0.4255, 0.7968, 0.8659], ["O", 0.7392, 0.6978, 0.4858], ["Ta", 0.5644, 0.9763, 0.6317], ["O", 0.0867, 0.0836, 0.4695], ["O", 0.3609, 0.0159, 0.7298], ["O", 0.7603, 0.9709, 0.9495], ["O", 0.233, 0.2064, 0.6405], ["O", 0.3158, 0.2225, 0.7202], ["Ta", 0.2867, 0.6499, 0.5464], ["Ta", 0.7541, 0.0402, 0.8923], ["O", 0.3049, 0.7537, 0.496], ["Zr", 0.9488, 0.6207, 0.7469], ["O", 0.0625, 0.263, 0.5456], ["Ta", 0.8993, 0.6166, 0.866], ["O", 0.2051, 0.7119, 0.6631], ["O", 0.784, 0.4294, 0.9544], ["O", 0.6161, 0.127, 0.9859], ["O", 0.1695, 0.9063, 0.8976], ["Zr", 0.6015, 0.3378, 0.6551], ["O", 0.9006, 0.5495, 0.5963], ["Zr", 0.7566, 0.8425, 0.6986], ["O", 0.3953, 0.3584, 0.4529], ["O", 0.4285, 0.6137, 0.6815]]}, "definitions": "The barrier for holes is the channel's valence edge less the insulator's, and that for electrons is the insulator's conduction edge less the channel's. By our own rule, the glass's valence edge passes over one filled level for every 20 anions, which in oxides usually puts it 0.2 to 0.7 eV under the highest, and with nitrogen can put it further. Its conduction edge passes over up to as many empty levels that are spread over fewer than ten atoms.", "run_times": ["r²SCAN and HSE06 on the channel's crystal in our DFT code (8 atoms): 44 s on 16 vCPUs (Intel Xeon).", "melt, quench and vibrations of the glass with PET-MAD, 6 runs (97 atoms): 1,960 to 2,048 s each on 4 vCPUs (AMD EPYC).", "r²SCAN relaxation of the glass in our DFT code, 6 runs (97 atoms): 258 to 1,275 s each on 16 vCPUs (AMD EPYC, Intel Xeon).", "levels of the glass in our DFT code, once with HSE06 and twice with dielectric-dependent PBE0, 6 runs (97 atoms): 197 to 772 s each on 16 vCPUs (AMD EPYC, Intel Xeon).", "melt and quench of the insulator on the channel with PET-MAD, 10 runs (228 atoms): 1,030 to 2,503 s each on 16 vCPUs (AMD EPYC).", "r²SCAN relaxation of the stack in our DFT code, 10 runs (228 atoms): 184 to 448 s each on 16 vCPUs (AMD EPYC, Intel Xeon)."]}